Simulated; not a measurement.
{"formula": "LiSr2SiO4F", "space_group": "P2_1/m", "property": "band gap", "method": {"name": "HSE06, without phonons or spin–orbit coupling, but for the values that name the coupling", "program": "dft"}, "notes": ["Coordinates of k are in the reciprocal axes of the conventional cell."], "values": {"band_gap_eV": 6.73, "gap_type": "indirect", "valence_top_at": "zone-boundary point k = (0.5, 0, 0)", "conduction_bottom_at": "Γ", "least_direct_gap_eV": 6.81, "least_direct_gap_at": "Γ", "band_gap_with_spin_orbit_eV": 6.73}, "structure": {"cell": {"a": 6.547, "b": 5.402, "c": 6.936, "beta": 112.52}, "sites": [["Li", "2e", 0.148, 0.25, 0.8813], ["Sr", "2e", 0.1601, 0.25, 0.3732], ["Sr", "2e", 0.6355, 0.25, 0.8996], ["Si", "2e", 0.6546, 0.25, 0.3347], ["O", "2e", 0.4032, 0.25, 0.1563], ["O", "2e", 0.6601, 0.25, 0.5693], ["O", "4f", 0.2233, 0.5069, 0.7115], ["F", "2a", 0, 0, 0]], "relaxed_in": "r²SCAN", "starting_structure": "a calculated one from the Materials Project"}, "ground_state": {"method": "r²SCAN", "program": "dft", "energy_above_hull_meV_per_atom": 5, "band_gap_eV": 5.79, "magnetic_order": "none"}, "notes_on_the_results": {"notes": ["Spin–orbit coupling doesn't change the gap in r²SCAN on this structure, and so is taken not to change HSE06's."], "on_the_method": {"known_error": "In our tests on 19 crystals other than halides to which it gave over 6 eV, HSE06 missed the measured gap, mostly an edge of absorption, by 0.65 eV on average, and was usually too narrow."}}, "run_times": {"this_property": ["HSE06 single point with band energies (18 atoms, 24 k-points, bands at 4 k-points): 18 s on 16 vCPUs (AMD EPYC).", "r²SCAN+SOC single point with band energies (18 atoms, 48 k-points, with a search for the band edges over many further k-points): 16 s on 16 vCPUs (AMD EPYC).", "Together these used 9.1 vCPU-minutes.", "Of these, the runs added for a study of the band edges with spin–orbit coupling (methods run: r²SCAN+SOC) used 4.3 vCPU-minutes.", "A calculation may also rest on runs that weren't added for it."]}}